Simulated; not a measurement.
{"material": "amorphous SiO₂/largely crystalline HfO₂ with an oxide layer of P, at 3.6×10¹⁴ cations/cm²", "family": "thinner and thicker dipole layers between amorphous silica and largely crystalline hafnia", "design": {"dopant": "P", "codopant": null, "share": 50, "cations": 4}, "added_cations_1e14_per_cm2": {"P": 3.63}, "method": "Learned potentials made this structure. NEP89 quenched the two films, and PET-MAD relaxed them, and then, with every mass set to 25 u, melted the middle of the stack at 5000 K, held it at 3200 K for 4.5 ps, cooled it to 1400 K in 9 ps and then to 100 K, and relaxed it. r²SCAN at 500 eV (PAW, Γ point, dipole correction) then relaxed it for up to 12 steps, towards 0.12 eV/Å. Atoms tagged 0 stayed where the potentials put them, and those tagged 2 moved as one body. The undoped stacks' and crystalline oxides' values were calculated beforehand in the DFT code, with the same PAW files. A threshold shift is the vacuum step of a blank, which is the same stack with a layer of HfO₂, less this stack's. In trials with P alone, at eight cations a cell, no chain of bonds joined the silica to the hafnia in 3 of 16 cells. The shift of such a cell is that of two separate faces with the oxide between them, and not of a bonded gate stack. The blank's layer has as many cations as this one. What HSE06 adds to the blank is taken from a blank with eight. No cell was tested for whether bonds still join the silica to the hafnia.", "check_against_measurements": "At this dose the method failed its check. With La, Al and Y, mean shifts from the blank were 0.165 V off, where predicting no shift gives 0.166, though the three came out in the measured order. From the stack with no layer, which wasn't the check's zero, they were 0.05 V off. The measured values were interpolated or scaled from other doses, and the other elements and quantities are unchecked at this one. No measured shift was compared for P.", "limits": "There is no silicon channel, gate metal or fixed charge, and the layer was put at the interface by hand. The potentials have no explicit long-range electrostatics. PET-MAD's energies favour large dipoles more than r²SCAN's do, so it probably exaggerates differences between layers. The slab's free faces can set its gap. The melt's height is fixed by an assumed volume for each oxide, which the added thickness mostly repeats.", "note": "This is one small glass. Its step scatters from glass to glass by 0.6 to 1.2 V, depending on the layer, so only the mean of many is a prediction. A state's shares are as the DFT code divides it among the atoms, and another division would give other shares.", "zero_of_the_shifts": "The blank only adds HfO₂ to HfO₂, which should shift nothing, yet its vacuum step lies 0.21 ± 0.05 V from that of the stack with no layer, for an unknown cause. So the zero of these shifts is unsure by about that much, and those from the blank were mostly more negative than the measured ones.", "threshold_shift_of_all_cells_V": {"mean": -0.43, "standard_error": 0.091, "cells": 123, "mean_from_the_stack_with_no_layer": -0.207}, "r2SCAN": {"vacuum_step_hafnia_less_silica_eV": -1.414, "slab_gap_eV": 3.434, "highest_filled_state_shares": {"O": 0.94, "Si": 0.0, "Hf": 0.02, "P": 0.05}, "lowest_empty_state_shares": {"O": 0.4, "Si": 0.0, "Hf": 0.6, "P": 0.0}, "threshold_shift_V": -0.288, "largest_force_left_eV_per_angstrom": 0.083, "dopants": {"P": {"effective_coordination_number": 3.89, "oxygen_bond_angstrom": 1.54, "share_of_its_oxygens_on_Si": 0.12, "share_of_its_oxygens_on_Hf": 0.75}}, "Si_O_Si_bridges": 47, "oxygens_on_one_Si": 2, "O_O_bonds": 0}, "structure_from_the_learned_potentials": {"cell_angstrom": [10.5, 10.5, 28.0], "elements": "O Si Si O O Si Si O O Si O O Si O O O O O Si O O O O O O O O O Si O O Si O O O Si Si O O O Si O O O Si O O Si O O Si Si Si O Si O O O O Si O O Si Si Si O Si Si O O O O O O Hf O Hf Hf O O O O Hf Hf O Hf O O O O O O Hf Hf O O Hf Hf O O Hf O O Hf Hf O O O O Hf Hf O O Hf O O Hf O O O O O Hf O O Hf O Hf O Hf O O O O Hf O O O Hf O O O O Hf O O O O O P O P O P O O P O", "tags": "01110100000101101000111101010101000000001111011110100011100101011101100111221122212122111222121122112212222111121121112212121211122222121122112111111111111111", "positions_angstrom": [[0.079, 10.281, 7.407], [7.563, 2.927, 11.296], [6.855, 5.573, 10.474], [1.306, 3.702, 9.612], [1.404, 2.57, 7.203], [6.546, 3.194, 8.784], [5.028, 10.358, 6.771], [2.867, 2.865, 5.093], [10.083, 4.404, 7.426], [9.795, 4.608, 5.815], [2.537, 8.238, 8.175], [7.782, 2.699, 9.696], [1.362, 2.436, 5.582], [9.056, 8.295, 11.274], [4.604, 0.271, 10.76], [9.0, 10.304, 5.248], [7.685, 6.788, 9.806], [5.268, 10.115, 8.35], [1.043, 3.939, 8.003], [8.203, 4.44, 5.464], [8.679, 9.105, 8.81], [5.583, 6.194, 11.27], [0.915, 1.96, 11.436], [0.666, 9.124, 9.847], [4.459, 1.349, 6.468], [10.271, 10.384, 12.11], [0.972, 0.906, 5.191], [4.332, 8.194, 10.084], [0.024, 10.211, 5.769], [2.077, 4.007, 12.365], [4.045, 9.175, 6.238], [4.855, 1.862, 10.685], [6.815, 3.069, 7.247], [0.403, 8.743, 5.248], [2.076, 5.134, 7.608], [9.358, 0.05, 8.459], [3.682, 5.298, 7.83], [0.218, 3.483, 5.054], [10.279, 6.094, 5.365], [7.656, 1.917, 5.128], [4.203, 6.656, 10.579], [1.022, 8.017, 12.147], [7.63, 4.556, 11.488], [3.439, 2.582, 10.887], [0.621, 7.326, 5.988], [3.856, 5.595, 9.404], [6.059, 2.395, 11.663], [5.198, 9.557, 9.886], [6.679, 9.2, 10.424], [2.228, 7.192, 5.778], [10.486, 9.008, 11.349], [4.264, 2.882, 5.939], [7.805, 0.562, 5.993], [8.265, 0.832, 7.538], [9.992, 1.27, 11.323], [5.283, 2.28, 9.179], [6.335, 4.748, 9.179], [6.435, 10.212, 5.989], [4.238, 3.925, 7.196], [1.371, 6.591, 11.364], [4.31, 6.599, 7.076], [1.059, 6.647, 9.806], [3.308, 7.849, 6.786], [1.937, 3.09, 11.003], [1.092, 7.928, 8.808], [9.71, 0.902, 9.764], [7.058, 3.302, 5.676], [7.986, 8.348, 10.06], [2.959, 6.494, 11.616], [5.545, 3.432, 5.059], [0.199, 7.421, 7.573], [8.778, 2.113, 11.973], [9.896, 7.238, 19.3], [4.356, 3.707, 19.066], [4.29, 3.762, 21.42], [0.408, 3.765, 22.894], [6.062, 9.276, 18.894], [0.561, 8.88, 18.834], [5.706, 5.517, 20.937], [3.176, 5.512, 21.132], [2.85, 0.261, 22.942], [5.563, 8.196, 15.23], [6.954, 2.011, 22.52], [0.636, 5.611, 18.811], [8.428, 5.512, 21.132], [6.955, 9.011, 22.52], [1.818, 3.761, 19.369], [4.605, 0.397, 19.285], [4.463, 8.991, 17.672], [8.1, 7.26, 22.944], [5.659, 3.765, 22.892], [5.703, 2.015, 20.934], [1.966, 7.788, 14.291], [1.705, 9.01, 22.522], [3.664, 8.536, 13.663], [5.067, 1.722, 17.121], [1.705, 5.511, 22.522], [4.292, 7.262, 21.421], [2.78, 5.057, 17.586], [8.685, 7.89, 15.362], [1.705, 2.011, 22.52], [0.409, 0.265, 22.893], [10.332, 5.088, 17.17], [9.542, 3.762, 21.42], [9.541, 7.264, 21.42], [0.408, 7.266, 22.896], [0.454, 2.016, 20.936], [8.988, 10.459, 15.442], [7.231, 0.438, 19.092], [6.092, 2.08, 18.738], [3.581, 7.154, 17.551], [3.177, 9.011, 21.132], [2.357, 7.744, 16.129], [7.006, 7.486, 16.468], [8.1, 0.261, 22.943], [10.099, 2.052, 17.36], [6.153, 5.702, 18.78], [1.842, 0.061, 18.366], [2.85, 7.259, 22.944], [3.176, 2.014, 21.131], [7.614, 2.187, 17.22], [8.427, 9.013, 21.132], [8.734, 3.919, 17.605], [2.851, 3.761, 22.946], [1.861, 7.341, 18.727], [9.54, 0.263, 21.419], [9.887, 0.214, 19.228], [8.606, 0.492, 17.453], [7.038, 3.883, 19.002], [4.29, 0.263, 21.419], [5.658, 0.266, 22.893], [0.456, 5.516, 20.938], [8.427, 2.013, 21.13], [5.658, 7.265, 22.895], [0.815, 1.812, 18.825], [0.455, 9.015, 20.936], [7.65, 5.566, 17.127], [7.026, 7.477, 18.688], [6.955, 5.511, 22.522], [5.705, 9.015, 20.937], [4.528, 7.019, 19.375], [5.26, 6.202, 17.018], [8.101, 3.761, 22.944], [3.695, 0.382, 17.315], [2.618, 2.42, 17.612], [0.026, 3.822, 13.945], [0.32, 8.925, 14.596], [9.762, 3.865, 19.339], [3.934, 10.201, 15.442], [0.939, 4.699, 13.235], [0.308, 5.547, 12.016], [9.633, 9.086, 15.535], [1.665, 5.814, 14.035], [2.979, 3.745, 18.335], [5.674, 10.124, 13.56], [7.237, 9.391, 17.158], [4.806, 9.337, 14.436], [10.123, 9.091, 17.045]]}, "structure_after_r2SCAN": {"cell_angstrom": [10.5, 10.5, 28.0], "elements": "O Si Si O O Si Si O O Si O O Si O O O O O Si O O O O O O O O O Si O O Si O O O Si Si O O O Si O O O Si O O Si O O Si Si Si O Si O O O O Si O O Si Si Si O Si Si O O O O O O Hf O Hf Hf O O O O Hf Hf O Hf O O O O O O Hf Hf O O Hf Hf O O Hf O O Hf Hf O O O O Hf Hf O O Hf O O Hf O O O O O Hf O O Hf O Hf O Hf O O O O Hf O O O Hf O O O O Hf O O O O O P O P O P O O P O", "tags": "01110100000101101000111101010101000000001111011110100011100101011101100111221122212122111222121122112212222111121121112212121211122222121122112111111111111111", "positions_angstrom": [[0.079, 10.281, 7.407], [7.527, 2.906, 11.306], [6.883, 5.561, 10.474], [1.288, 3.71, 9.606], [1.404, 2.57, 7.203], [6.531, 3.185, 8.784], [5.028, 10.358, 6.771], [2.867, 2.865, 5.093], [10.083, 4.404, 7.426], [9.795, 4.608, 5.815], [2.537, 8.238, 8.175], [7.745, 2.658, 9.708], [1.362, 2.436, 5.582], [9.091, 8.309, 11.279], [4.648, 0.246, 10.775], [9.0, 10.304, 5.248], [7.725, 6.774, 9.821], [5.268, 10.115, 8.35], [1.043, 3.939, 8.003], [8.203, 4.44, 5.464], [8.704, 9.091, 8.803], [5.606, 6.177, 11.263], [0.834, 2.036, 11.465], [0.689, 9.13, 9.864], [4.459, 1.349, 6.468], [10.297, 10.396, 12.134], [0.972, 0.906, 5.191], [4.376, 8.178, 10.05], [0.024, 10.211, 5.769], [2.129, 4.03, 12.332], [4.045, 9.175, 6.238], [4.827, 1.846, 10.675], [6.815, 3.069, 7.247], [0.403, 8.743, 5.248], [2.076, 5.134, 7.608], [9.358, 0.05, 8.459], [3.682, 5.298, 7.83], [0.218, 3.483, 5.054], [10.279, 6.094, 5.365], [7.656, 1.917, 5.128], [4.232, 6.652, 10.572], [1.054, 8.058, 12.219], [7.643, 4.532, 11.485], [3.377, 2.496, 10.851], [0.621, 7.326, 5.988], [3.862, 5.583, 9.408], [6.007, 2.413, 11.661], [5.232, 9.545, 9.878], [6.715, 9.192, 10.414], [2.228, 7.192, 5.778], [10.525, 9.018, 11.377], [4.264, 2.882, 5.939], [7.805, 0.562, 5.993], [8.265, 0.832, 7.538], [9.958, 1.266, 11.342], [5.255, 2.286, 9.173], [6.359, 4.744, 9.175], [6.435, 10.212, 5.989], [4.238, 3.925, 7.196], [1.416, 6.65, 11.418], [4.31, 6.599, 7.076], [1.084, 6.672, 9.854], [3.308, 7.849, 6.786], [1.912, 3.095, 10.994], [1.095, 7.925, 8.819], [9.702, 0.888, 9.777], [7.058, 3.302, 5.676], [8.026, 8.337, 10.064], [3.009, 6.55, 11.633], [5.545, 3.432, 5.059], [0.199, 7.421, 7.573], [8.711, 2.058, 11.993], [10.009, 7.258, 19.692], [4.455, 3.726, 19.45], [4.404, 3.781, 21.808], [0.522, 3.784, 23.283], [6.151, 9.298, 19.274], [0.646, 8.913, 19.221], [5.819, 5.536, 21.325], [3.29, 5.531, 21.52], [2.964, 0.28, 23.331], [5.605, 8.239, 15.586], [7.067, 2.03, 22.909], [0.748, 5.64, 19.188], [8.541, 5.532, 21.521], [7.068, 9.03, 22.909], [1.922, 3.773, 19.793], [4.708, 0.411, 19.674], [4.547, 9.01, 18.048], [8.213, 7.28, 23.332], [5.773, 3.784, 23.28], [5.817, 2.034, 21.323], [2.024, 7.733, 14.527], [1.819, 9.029, 22.91], [3.702, 8.566, 13.985], [5.149, 1.723, 17.518], [1.818, 5.53, 22.911], [4.405, 7.281, 21.81], [2.862, 5.084, 18.016], [8.767, 7.885, 15.746], [1.818, 2.03, 22.909], [0.522, 0.284, 23.282], [10.428, 5.098, 17.569], [9.656, 3.781, 21.809], [9.654, 7.283, 21.809], [0.522, 7.286, 23.285], [0.568, 2.035, 21.325], [9.105, 10.442, 15.811], [7.334, 0.446, 19.462], [6.187, 2.094, 19.124], [3.676, 7.18, 17.876], [3.291, 9.03, 21.521], [2.484, 7.504, 16.326], [7.065, 7.508, 16.824], [8.214, 0.28, 23.331], [10.189, 2.061, 17.72], [6.239, 5.725, 19.16], [1.928, 0.094, 18.754], [2.963, 7.278, 23.333], [3.29, 2.033, 21.52], [7.699, 2.2, 17.606], [8.54, 9.032, 21.52], [8.809, 3.938, 17.998], [2.964, 3.78, 23.334], [1.946, 7.402, 19.015], [9.654, 0.282, 21.807], [9.975, 0.241, 19.597], [8.693, 0.512, 17.81], [7.137, 3.901, 19.394], [4.403, 0.282, 21.808], [5.772, 0.285, 23.281], [0.569, 5.536, 21.326], [8.54, 2.032, 21.519], [5.772, 7.284, 23.284], [0.887, 1.855, 19.201], [0.569, 9.034, 21.325], [7.741, 5.593, 17.525], [7.106, 7.504, 19.06], [7.069, 5.53, 22.91], [5.819, 9.034, 21.326], [4.604, 7.017, 19.744], [5.35, 6.207, 17.387], [8.214, 3.78, 23.333], [3.766, 0.401, 17.696], [2.709, 2.455, 18.009], [0.108, 3.834, 13.955], [0.4, 8.876, 14.932], [9.875, 3.855, 19.719], [3.932, 10.185, 15.828], [1.02, 4.712, 13.248], [0.367, 5.592, 12.076], [9.739, 9.064, 15.904], [1.783, 5.792, 14.06], [3.066, 3.766, 18.747], [5.668, 10.189, 13.931], [7.316, 9.402, 17.525], [4.824, 9.367, 14.794], [10.26, 9.073, 17.397]]}, "run_times": ["melt and quench of 2 cells with the learned potential PET-MAD, 64 runs (158 atoms): 2,179 to 6,415 s each on 4 vCPUs (AMD EPYC, Intel Xeon).", "r²SCAN relaxation, 128 runs (158 atoms): 103 to 735 s each on 16 vCPUs (AMD EPYC, Intel Xeon).", "HSE06 single point, 4 runs (158 atoms): 361 to 470 s each on 16 vCPUs (AMD EPYC)."]}